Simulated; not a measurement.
{"reaction": "MnCp(CO)2(PF3) → MnCp(CO)(PF3) + CO", "what": "Loss of CO from dicarbonyl(cyclopentadienyl)(trifluorophosphine)manganese as a neutral molecule, in the gas", "ligands": {"Cp": "cyclopentadienyl", "CO": "carbonyl", "PF3": "trifluorophosphine"}, "about": "Each species is calculated as one uncharged molecule in vacuum, in its lowest form found, whatever its form in a real solid, liquid or vapour. Molecules are chosen to fill series, and some have never been made.", "series": ["Loss of CO from MnCp(CO)2Z (Z neutral) as a neutral molecule, in the gas"], "method": {"program": "The DFT code, in Gaussian basis sets, with all electrons and scalar relativity (X2C).", "structures": "Shapes, conformers and spins were searched with the learned potential OrbMol-v2. The lowest few of each spin were then relaxed in PBE0-D3(BJ), which also gave the harmonic vibrations. That used x2c-TZVPPall on C and H, and the energies' basis on other atoms.", "energies": "Single points on those structures, each with a search for lower electronic states, in x2c-TZVPPall (quadruple zeta from K on) with added diffuse functions, and with no counterpoise correction. Open shells are unrestricted, and so is a singlet where that lowers it. Each species has the spin that is lowest in ωB97M-V, which is the main method. ωB97M(2) is a double hybrid. Its second-order term can fail badly for a partly filled d shell, above all in the first row.", "CCSD(T)": "On restricted Hartree–Fock orbitals, in x2c-TZVPPall, plus MP2's change on going to x2c-QZVPPall with added diffuse functions. Hf to Hg instead have cc-pwCVTZ-PP and cc-pwCVQZ-PP, with core potentials. The valence is correlated, with any shells just under it, and the rest is frozen. It isn't extrapolated to a complete basis.", "thermal_terms": "An ideal gas at 1 bar, of rigid rotors with PBE0-D3(BJ)'s unscaled harmonic vibrations. The entropy of modes under about 100 cm⁻¹ is damped by Grimme's formula. Only one conformer counts, so entropies and free energies of floppy molecules are rough. All the methods share these terms, and the spin–orbit shift.", "charges_and_bond_orders": "Intrinsic charges and spin populations come from the DFT code's own form of intrinsic atomic orbitals, and bond orders are Wiberg–Mayer indices in similar orbitals.", "spin_orbit_coupling": "Only degenerate radicals' first-order lowering is counted, from their PBE0 orbitals, or for a free atom from the DFT code's built-in PBE atom."}, "check_against_measurements": "On 25 measured binding enthalpies of neutral ligands (mostly CO on transition metals, and amines and ethers on group 13), ωB97M-V is off by a mean of 13 kJ/mol (12%), and misses the marks that were set beforehand. Its changes between like molecules are 52% off, and 23 of the 27 clear ones have the right sign. The other methods' mean errors are PBE0-D3(BJ) 14% (a miss), r²SCAN-D4 17% (a miss), ωB97M(2) 27% (a miss), CCSD(T) 9.9% on 18. CCSD(T)'s leaves out 2 cases with a free Cu atom or opposed spins, withheld by a rule made after this check showed that such values can be far off.", "check_of_the_search": "Of 139 random reactions that were searched again, with 2.5 times the effort and other random starts, 0 of 263 species and 2 of 32 saddles came out over 4 kJ/mol lower. The largest fall in a barrier was 41 kJ/mol (13%). The reaction enthalpies moved by a mean of 0.1 kJ/mol (0.04%). That leaves out 1 whose repeat hadn't ended.", "doubts": ["Some of these results are doubtful; see the notes after them."], "products_less_reactants": {"enthalpy_at_298_K_kJ_per_mol": {"ωB97M-V": 188.2, "PBE0-D3(BJ)": 211.7, "r²SCAN-D4": 251.0, "ωB97M(2)": 325.8, "CCSD(T)": 239.1}, "agreement": "The 5 values agree on its sign. They span 138 kJ/mol, or 73% of ωB97M-V's.", "its_parts_kJ_per_mol": {"ωB97M-V electronic energy": 199.0, "spin–orbit shift": 0.0, "PBE0-D3(BJ) zero-point energy": -15.8, "heating to 298 K": 5.0}, "PBE0-D3(BJ)_entropy_at_298_K_J_per_mol_K": 181, "ωB97M-V_Gibbs_energy_at_1_bar_kJ_per_mol": {"298 K": 134, "500 K": 97, "700 K": 61}, "D3(BJ)_dispersion's_part_of_PBE0's_value_kJ_per_mol": 14.5}, "the_broken_bond_in_PBE0-D3(BJ)": {"ligand": "CO", "distances_Å": {"Mn–C": 1.772}, "bond_order": 1.03, "relaxed_force_constant_N_per_m": 344, "ligand's_intrinsic_charge_e": -0.13, "ligand's_Bader_charge_e": -0.26, "electronic_energy_to_part_the_unrelaxed_fragments_kJ_per_mol": 261, "their_relaxation_afterwards_kJ_per_mol": {"the rest": -36, "the ligand": -3}}, "ceilings_on_the_rate": {"method": "A rough ceiling, as no path was searched: the equilibrium constant, times the rate at which the two products would rejoin if every collision of hard spheres 5 Å across did so, and at most kT/h. A barrier to rejoining, a change of spin or the need to line up makes the real rate lower, perhaps by powers of ten. It's the forward rate alone, in the high-pressure limit, so a small molecule at a reactor's pressure can be far slower, and a surface far faster. The rates aren't checked against measurements, and an error of 10 kJ/mol changes one 8-fold at 300 °C. The methods share their entropies, whose error can be tenfold too, and isn't in the spread.", "200 °C": {"log10_of_the_rate_per_s": {"ωB97M-V": -1.4, "PBE0-D3(BJ)": -4.0, "r²SCAN-D4": -8.3, "ωB97M(2)": -16.6, "CCSD(T)": -7.0}, "spread_across_methods_in_powers_of_ten": 15.2, "in_ωB97M-V": {"set_by": "the products' parting", "ΔH_kJ_per_mol": 188, "log10_of_the_prefactor_of_exp(−ΔH/RT)_per_s": 19.4}}, "300 °C": {"log10_of_the_rate_per_s": {"ωB97M-V": 2.2, "PBE0-D3(BJ)": 0.1, "r²SCAN-D4": -3.5, "ωB97M(2)": -10.3, "CCSD(T)": -2.5}, "spread_across_methods_in_powers_of_ten": 12.5, "in_ωB97M-V": {"set_by": "the products' parting", "ΔH_kJ_per_mol": 188, "log10_of_the_prefactor_of_exp(−ΔH/RT)_per_s": 19.3}}, "400 °C": {"log10_of_the_rate_per_s": {"ωB97M-V": 4.7, "PBE0-D3(BJ)": 2.9, "r²SCAN-D4": -0.2, "ωB97M(2)": -6.0, "CCSD(T)": 0.8}, "spread_across_methods_in_powers_of_ten": 10.7, "in_ωB97M-V": {"set_by": "the products' parting", "ΔH_kJ_per_mol": 187, "log10_of_the_prefactor_of_exp(−ΔH/RT)_per_s": 19.2}}}, "species": [{"species": "MnCp(CO)2(PF3)", "name": "dicarbonyl(cyclopentadienyl)(trifluorophosphine)manganese", "formula": "C7H5F3MnO2P", "spin": "singlet", "spins_tried": ["singlet", "triplet", "quintet"], "starts_relaxed": {"by the learned potential": 38, "by DFT, until clearly higher": 5}, "in_PBE0-D3(BJ)": {"bonds_to_the_centre": [{"ligand": "Cp", "count": 1, "binds": "by 5 of its 5 possible donor atoms", "distances_Å": {"Mn–C": [2.122, 2.123, 2.125, 2.127, 2.128]}, "sum_of_those_bonds'_orders": 1.29, "ligand's_intrinsic_charge_e": -0.26}, {"ligand": "CO", "count": 2, "distances_Å": {"Mn–C": 1.772}, "bond_order": 1.03, "relaxed_force_constant_N_per_m": 344, "ligand's_intrinsic_charge_e": -0.13}, {"ligand": "PF3", "count": 1, "distances_Å": {"Mn–P": 2.074}, "bond_order": 0.83, "relaxed_force_constant_N_per_m": 265, "ligand's_intrinsic_charge_e": 0.12}], "angles_degrees": {"C–Mn–C": [93], "C–Mn–Cp": [123], "C–Mn–P": [92], "Cp–Mn–P": [124]}, "centre's_charge_e": {"intrinsic": 0.41, "Bader": 0.81}, "dipole_moment_D": 3.63, "highest_filled_level_eV": -6.95, "orbital_gap_eV": 6.32, "zero_point_energy_kJ_per_mol": 301.6, "entropy_at_298_K_J_per_mol_K": 480, "strongest_harmonic_infrared_bands_[cm⁻¹,km/mol]": [[869, 138], [881, 362], [894, 255], [2056, 981], [2101, 844]], "atoms_Å": "Mn 0.000 0.000 0.000; C -0.649 1.959 0.518; C -1.641 1.010 0.890; C -1.071 0.122 1.828; C 0.278 0.512 2.046; C 0.532 1.645 1.235; H -0.772 2.770 -0.181; H -2.650 0.969 0.513; H -1.571 -0.714 2.290; H 0.982 0.034 2.708; H 1.463 2.189 1.184; C -0.873 -0.146 -1.535; O -1.475 -0.212 -2.508; C 0.163 -1.757 0.168; O 0.247 -2.889 0.324; F 2.200 -0.842 -2.121; P 1.826 0.148 -0.972; F 2.205 1.476 -1.714; F 3.155 0.020 -0.150"}}, {"species": "MnCp(CO)(PF3)", "name": "carbonyl(cyclopentadienyl)(trifluorophosphine)manganese", "formula": "C6H5F3MnOP", "spin": "triplet", "⟨S²⟩_in_ωB97M-V": 2.039, "spins_tried": ["singlet", "triplet", "quintet"], "electronic_energies_of_other_low_spins_over_this_one_kJ_per_mol": {"broken-symmetry singlet (a mixture of spins, with ⟨S²⟩ = 0.21 in ωB97M-V)": {"ωB97M-V": 19.3, "PBE0-D3(BJ)": 27.5, "r²SCAN-D4": 13.2, "ωB97M(2)": -22.8}}, "starts_relaxed": {"by the learned potential": 78, "by DFT, until clearly higher": 9}, "in_PBE0-D3(BJ)": {"bonds_to_the_centre": [{"ligand": "Cp", "count": 1, "binds": "by 5 of its 5 possible donor atoms", "distances_Å": {"Mn–C": [2.124, 2.125, 2.166, 2.167, 2.17]}, "sum_of_those_bonds'_orders": 1.2, "ligand's_intrinsic_charge_e": -0.44}, {"ligand": "CO", "count": 1, "distances_Å": {"Mn–C": 1.822}, "bond_order": 0.99, "relaxed_force_constant_N_per_m": 245, "ligand's_intrinsic_charge_e": -0.17}, {"ligand": "PF3", "count": 1, "distances_Å": {"Mn–P": 2.121}, "bond_order": 0.84, "relaxed_force_constant_N_per_m": 188, "ligand's_intrinsic_charge_e": 0.03}], "angles_degrees": {"C–Mn–Cp": [130], "C–Mn–P": [102], "Cp–Mn–P": [128]}, "centre's_charge_e": {"intrinsic": 0.58, "Bader": 0.83}, "centre's_intrinsic_spin_population": 2.0, "dipole_moment_D": 2.41, "highest_filled_level_eV": -6.06, "orbital_gap_eV": 3.5, "zero_point_energy_kJ_per_mol": 272.5, "entropy_at_298_K_J_per_mol_K": 463, "strongest_harmonic_infrared_bands_[cm⁻¹,km/mol]": [[507, 162], [829, 89], [857, 87], [867, 842], [2066, 1267]], "atoms_Å": "Mn 0.000 0.000 0.000; C -0.903 -0.760 1.766; C 0.332 -0.110 2.096; C 0.204 1.255 1.758; C -1.079 1.450 1.193; C -1.772 0.215 1.228; H -1.134 -1.798 1.943; H 1.184 -0.578 2.563; H 0.968 2.011 1.860; H -1.469 2.383 0.816; H -2.771 0.044 0.859; C -0.089 0.928 -1.566; O -0.173 1.550 -2.522; F 1.392 -2.832 0.485; P 1.082 -1.728 -0.586; F 0.512 -2.687 -1.688; F 2.536 -1.599 -1.156"}}, {"species": "CO", "name": "carbon monoxide", "formula": "CO", "smiles": "[C-]#[O+]", "spin": "singlet"}], "notes_on_the_results": {"doubts": ["ωB97M-V's reaction energy is 51 kJ/mol below CCSD(T)'s 250 (both electronic), so the main value is unsure.", "The reaction energy by ωB97M(2) lies 75 kJ/mol outside the range of ωB97M-V, PBE0-D3(BJ) and r²SCAN-D4. Either side may be wrong, as where one determinant describes a species badly.", "The methods disagree on the spin of MnCp(CO)(PF3): the broken-symmetry singlet (a mixture of spins, with ⟨S²⟩ = 0.21 in ωB97M-V) is lower in ωB97M(2). Every value is for the triplet."]}, "run_times": ["search over shapes, conformers and spins, with the learned potential OrbMol-v2, 3 runs (2 to 19 atoms): 11 to 198 s each on 4 vCPUs (AMD EPYC, Intel Xeon).", "PBE0-D3(BJ) relaxations and vibrations, in the DFT code, 2 runs (17 to 19 atoms): 2,090 to 10,277 s each on 8 vCPUs (AMD EPYC, Intel Xeon).", "single points in four functionals, with PBE0's charges and bond orders, in the DFT code, 3 runs (17 to 19 atoms): 425 to 868 s each on 8 vCPUs (AMD EPYC).", "PBE0-D3(BJ) relaxations and vibrations, in the DFT code (2 atoms): 6 s on 4 vCPUs (AMD EPYC).", "single points in four functionals, with PBE0's charges and bond orders, in the DFT code (2 atoms): 9 s on 4 vCPUs (AMD EPYC).", "CCSD(T) in a triple-zeta basis, and MP2 in a quadruple-zeta one, in the DFT code, 2 runs (17 to 19 atoms): 49 to 227 s each on one H200.", "CCSD(T) in a triple-zeta basis, and MP2 in a quadruple-zeta one, in the DFT code (2 atoms): 3 s on 4 vCPUs (AMD EPYC).", "PBE0-D3(BJ) single points of the two unrelaxed fragments, in the DFT code (17 atoms): 51 s on 8 vCPUs (AMD EPYC)."]}